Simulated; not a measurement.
{"formula": "TlZnInBr4", "space_group": "P2_1/m", "property": "refractive index and optical absorption", "method": {"name": "r²SCAN+rVV10 by independent particles, moved to HSE06's gap, without excitons, local fields, phonons or spin–orbit coupling", "program": "dft", "known_error": "In our tests on 54 crystals with direct gaps over 1.2 eV, it missed the refractive index measured below the gap by 3% on average, while Abbe numbers were about a quarter too high, and absorption near the edge was often only half the measured."}, "notes": ["If p, d or f levels of Tl form a band edge, spin–orbit coupling mixes them, which can brighten a weak or forbidden transition, though not one that parity forbids, and can shrink the spread between polarisations.", "The onsets share the error of HSE06's gap. In our tests on ten halides of Tl or Pb, HSE06 without spin–orbit coupling missed the measured gap by 0.3 eV on average, either way.", "In our tests on five halides of Tl or Pb, HSE06's gap with the coupling was 0.4 to 1.0 eV narrower than the measured one.", "Coordinates of k are in the reciprocal axes of the conventional cell.", "The remaining notes are on the crystal's structure and ground state.", "Without spin–orbit coupling, the gap in r²SCAN+rVV10 of a halide of Tl or Pb is typically about 10% too narrow.", "With spin–orbit coupling a gap in r²SCAN+rVV10 is usually too narrow, so it needn't be nearer the real one than the gap without."], "caution": "Some of these results are doubtful; see the notes after them.", "structure": {"cell": {"a": 6.914, "b": 7.256, "c": 9.336, "beta": 109.62}, "sites": [["Tl", "2e", 0.1979, 0.25, 0.0363], ["Zn", "2e", 0.7965, 0.25, 0.2167], ["In", "2e", 0.2833, 0.25, 0.5795], ["Br", "2e", 0.5691, 0.25, 0.3598], ["Br", "2e", 0.6283, 0.25, 0.9458], ["Br", "4f", -0.0295, 0.0075, 0.7121]], "relaxed_in": "r²SCAN+rVV10", "starting_structure": "a calculated one from the Alexandria database"}, "values": {"refractive_index_at_long_wavelengths": 2.13, "electronic_permittivity": 4.55, "refractive_index_at_589_nm": 2.23, "refractive_index_at_589_nm_by_polarisation": {"along b": 2.17, "nearly perpendicular to the bc plane": 2.22, "at 5° from c": 2.3}, "birefringence_at_long_wavelengths": 0.107, "birefringence_at_589_nm": 0.128, "abbe_number": 15, "onset_of_direct_absorption_at_1_per_μm_eV": 3.82, "onset_above_band_gap_eV": 0.17, "onset_of_direct_absorption_at_10_per_μm_eV": 4.13, "direct_absorption_at_589_nm_per_μm": 0, "efficiency_of_an_ideal_solar_cell_0.5_μm_thick_by_direct_absorption_percent": 0.3}, "ground_state": {"method": "r²SCAN+rVV10", "program": "dft", "energy_above_hull_meV_per_atom": 4, "magnetic_order": "none"}, "notes_on_the_results": {"notes": ["Every transition is moved up by 0.48 eV, which makes the least direct gap 3.75 eV, as in HSE06. The band gap in HSE06 is 3.65 eV, and without phonons nothing is absorbed between the two.", "The transition across r²SCAN+rVV10's least direct gap, at a point near k = (0.49, 0.29, 0), is weak: its Kane energy 2|p|²/m is 0.65 eV, as a mean over polarisations. The first transition at that point whose mean Kane energy is 1 eV or more lies 0.30 eV higher.", "Some polarisation reaches 1 per μm at 3.76 eV, and at 4.05 eV all of them do, a spread of 0.29 eV. The first polarisation lies along b and the last at 6° from c, 90° apart.", "Up to 11 eV, the mean ε₂, smoothed by 0.1 eV, has a peak of 7.3 at 5.6 eV.", "Spin–orbit coupling, which is left out, narrows the least direct gap by 0.24 eV, and may move the onsets by as much."]}, "run_times": {"this_property": ["HSE06 single point with band energies (14 atoms, 18 k-points, bands at 10 k-points): 46 s on 16 vCPUs (Intel Xeon).", "r²SCAN+rVV10 single point with independent-particle optics (14 atoms, 40 k-points, 143 bands, k·p interpolation between the k-points): 1.7 min on 4 vCPUs (Intel Xeon).", "r²SCAN+rVV10 single point with independent-particle optics (14 atoms, 40 k-points, 1 k-point for the optics, 32 empty bands): 61 s on 4 vCPUs (Intel Xeon).", "Together these used 23 vCPU-minutes."]}}